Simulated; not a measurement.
{"formula": "Hf4MoAu3", "space_group": "P4/mmm", "property": "relaxed structure and formation energy", "method": {"name": "r²SCAN", "program": "our DFT code", "known_error": "On alloys and other crystals with few anions or none in our tests, it missed measured formation enthalpies by 0.05 eV per atom and volumes by 1.5% on average. Its competing phases and elements may have used any of our builds. Put on one zero, their energies agreed within 0.13 meV per atom in nine of ten, but about one magnetic run in fifty ended in another state."}, "notes": ["A learned potential took the relaxation's first steps, and DFT finished it. No distortion of lower symmetry was looked for, except any that an order of spins or orbitals brings, so the crystal may be unstable against one.", "The values with spin–orbit coupling rest on a further run, with no atom moved and the spins started along c. All the others leave it out. In our tests on six compounds, our DFT code and VASP differed by 0.01 eV per atom on average in the coupling's effect on the formation energy.", "The hull is built from a list of measured and predicted phases of these elements, in the same method. Most of those were relaxed by a learned potential and then loosely by DFT, which in a few left the potential's cell as it was.", "In our tests the cohesive energies of 22 transition metals missed by 0.4 eV per atom on average, and a compound carries its elements' errors in proportion.", "The states at the Fermi level are averaged over about 0.1 eV.", "A label such as Hf1 counts that element's sites, in the structure's order.", "The formation energy is relative to hcp Hf, bcc Mo and fcc Au.", "Our list of phases has no other structure of this formula, so none was compared."], "caution": "Some of these results are doubtful; see the notes after them.", "structure": {"cell": {"a": 3.332, "c": 13.772}, "sites": [["Hf", "2g", 0, 0, 0.1143], ["Hf", "2g", 0, 0, 0.3715], ["Mo", "1c", 0.5, 0.5, 0], ["Au", "1d", 0.5, 0.5, 0.5], ["Au", "2h", 0.5, 0.5, 0.2428]], "relaxed_in": "r²SCAN", "before_relaxation": {"source": "a calculated one from the Alexandria database", "space_group": "P4/mmm", "cell": {"a": 3.321, "c": 14.036}, "sites": [["Hf", "2g", 0, 0, 0.1133], ["Hf", "2g", 0, 0, 0.3705], ["Mo", "1c", 0.5, 0.5, 0], ["Au", "1d", 0.5, 0.5, 0.5], ["Au", "2h", 0.5, 0.5, 0.242]]}}, "values": {"formation_energy_eV_per_atom": -0.403, "energy_above_hull_meV_per_atom": 81, "cohesive_energy_eV_per_atom": 5.57, "band_gap_eV": 0.0, "states_at_fermi_level_per_eV_per_atom": 0.79, "unenhanced_sommerfeld_coefficient_mJ_per_K2_per_mol_of_atoms": 1.86, "density_g_per_cm3": 15.21, "volume_Å3_per_atom": 19.11, "magnetic_order": "antiferromagnetic", "kind_of_order_is_decided_in_this_method": true, "net_moment_μB_per_formula_unit": 0.0, "formation_energy_with_spin_orbit_eV_per_atom": -0.429, "band_gap_with_spin_orbit_eV": 0.0, "states_at_fermi_level_with_spin_orbit_per_eV_per_atom": 0.81, "dimensions_of_bonding": 3, "is_polar": false, "nearest_neighbours_Å": {"Hf–Mo": 2.83, "Hf–Au": 2.95}, "neighbours": {"Hf1": "4 Mo at 2.83 Å, 4 Au at 2.95 Å and 6 Hf (1 at 3.15, 4 at 3.33 and 1 at 3.54 Å)", "Hf2": "8 Au at 2.95 Å and 6 Hf (4 at 3.33 and 2 at 3.54 Å)", "Mo": "8 Hf at 2.83 Å, 4 Mo at 3.33 Å and 2 Au at 3.34 Å", "Au1": "8 Hf at 2.95 Å and 4 Au at 3.33 Å", "Au2": "8 Hf at 2.95 Å, 4 Au at 3.33 Å and 1 Mo at 3.34 Å"}, "lowest_mixture_of_other_formulas": [{"formula": "HfAu", "space_group": "P4/nmm", "share_of_atoms": 0.5, "formation_energy_eV_per_atom": -0.584, "structure_is_from": "the Materials Project"}, {"formula": "Hf2MoAu", "space_group": "P4/mmm", "share_of_atoms": 0.5, "formation_energy_eV_per_atom": -0.385, "structure_is_from": "OQMD"}], "energy_above_that_mixture_meV_per_atom": 81}, "notes_on_the_results": {"notes": ["DFT often gives a metal weak moments that the real one lacks, so this one's may not be real."]}, "run_times": {"relaxation_and_ground_state": ["The learned potential PET-MAD, first guess at the structure, which DFT may not use (8 atoms): 10 s on 4 vCPUs (AMD EPYC).", "Our DFT code, r²SCAN single point, 11 runs: from 19 s (8 atoms, 64 k-points, spin-polarised) to 2.8 min (16 atoms, 128 k-points, spin-polarised, light settings) on 4 vCPUs (Intel Xeon), summing to 14 min.", "Our DFT code, r²SCAN single point, 5 runs (16 atoms, spin-polarised): from 37 s (128 k-points, light settings) to 66 s (288 k-points) on 16 vCPUs (Intel Xeon), summing to 3.7 min.", "Our DFT code, r²SCAN relaxation, 2 runs (8 atoms, spin-polarised, 5 steps): 25 s (256 k-points) and 40 s (576 k-points) on 16 vCPUs (Intel Xeon).", "Our DFT code, r²SCAN single point with band energies (16 atoms, 288 k-points, bands at 100 k-points, spin-polarised): 80 s on 16 vCPUs (Intel Xeon).", "Our DFT code, r²SCAN single point with density of states (16 atoms, 98 k-points, 784-point k-mesh for the density of states, spin-polarised): 48 s on 16 vCPUs (Intel Xeon).", "Our DFT code, r²SCAN+SOC single point with density of states (16 atoms, 98 k-points, 784-point k-mesh for the density of states): 3.2 min on 16 vCPUs (Intel Xeon).", "Together these used 3.6 vCPU-hours."]}}